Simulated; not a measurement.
{"formula": "RbZn(HSeO3)2Br", "space_group": "P2/c", "property": "Seebeck coefficient against doping and temperature", "of": {"carriers": "electrons"}, "method": {"name": "Boltzmann equation at a constant relaxation time, on r²SCAN's bands with spin–orbit coupling", "program": "The DFT code and BoltzTraP2 26.3.1", "known_error": "In our only tests with gaps over 1 eV in r²SCAN, on three oxides and TiCoSb, whose gaps reach 2.2 eV, it fell short of all 14 measured coefficients, typically by a third. Our checks add no k-points between the lines that a note describes, so a value can occasionally be off by several times what they show, above all where many bands cross near an edge, as in a supercell."}, "notes": ["Each mass is that of one parabolic band with as many electrons and the same conductivity or Seebeck coefficient.", "The values without an axis are for grains of all orientations side by side. In so low a symmetry the axes are the conductivity's principal ones, which are found anew at each doping and temperature.", "While one sign of carrier conducts, the coefficient depends on how the relaxation time changes with energy, and not on its length. The second set of values has scattering in proportion to the density of states, which in doped crystals missed measurements by more, nearly always falling short, and sometimes had the wrong sign.", "Doping only moves the Fermi level in the static crystal's bands, which is crude at 10²¹ per cm³. Phonon drag and polarons are left out, and whether the crystal can be so doped or so heated isn't calculated.", "The remaining notes are on the crystal's structure and ground state.", "The gap in r²SCAN is typically 20 to 30% too narrow, by our tests."], "values": {"net_doping_per_cm3": [1e+18, 1e+19, 1e+20, 1e+21], "seebeck_coefficient_microvolt_per_K": {"300 K": [-526, -330, -155, -70], "600 K": [-653, -456, -267, -119], "900 K": [-724, -526, -331, -155]}, "seebeck_coefficient_with_scattering_by_density_of_states_microvolt_per_K": {"300 K": [-466, -270, -88, 15], "600 K": [-560, -363, -170, -22], "900 K": [-629, -431, -236, -68]}, "seebeck_coefficient_by_axis_microvolt_per_K": {"best conducting": {"300 K": [-525, -329, -150, -79], "600 K": [-654, -457, -269, -134], "900 K": [-733, -535, -341, -168]}, "second": {"300 K": [-518, -321, -145, -68], "600 K": [-664, -467, -276, -107], "900 K": [-719, -521, -325, -138]}, "third": {"300 K": [-536, -341, -172, -59], "600 K": [-639, -442, -253, -111], "900 K": [-716, -518, -324, -154]}}, "conductivity_over_relaxation_time_1e18_per_ohm_m_s": {"300 K": [0.02, 0.2, 1.9, 11], "600 K": [0.014, 0.14, 1.3, 9.4], "900 K": [0.01, 0.1, 0.97, 7.7]}, "conductivity_over_relaxation_time_by_axis_1e18_per_ohm_m_s": {"best conducting": {"300 K": [0.025, 0.25, 2.3, 13], "600 K": [0.017, 0.17, 1.6, 12], "900 K": [0.013, 0.12, 1.2, 9.9]}, "second": {"300 K": [0.02, 0.19, 1.7, 13], "600 K": [0.013, 0.13, 1.3, 9.5], "900 K": [0.0095, 0.094, 0.92, 7.2]}, "third": {"300 K": [0.017, 0.17, 1.6, 8.8], "600 K": [0.012, 0.12, 1.1, 7.2], "900 K": [0.0083, 0.082, 0.79, 6.0]}}, "fermi_level_above_the_conduction_band_bottom_eV": {"300 K": [-0.09, -0.03, 0.04, 0.17], "600 K": [-0.26, -0.14, -0.02, 0.14], "900 K": [-0.46, -0.29, -0.1, 0.1]}, "conductivity_mass_in_electron_masses": {"300 K": [1.4, 1.4, 1.5, 2.5], "600 K": [2.0, 2.0, 2.1, 3.0], "900 K": [2.8, 2.8, 2.9, 3.7]}, "seebeck_mass_in_electron_masses": {"300 K": [1.3, 1.3, 1.4, 2.4], "600 K": [1.7, 1.7, 1.8, 2.2], "900 K": [2.0, 2.0, 2.0, 2.1]}, "highest_power_factor_over_relaxation_time_1e10_W_per_m_K2_s": {"300 K": 5.9, "600 K": 14, "900 K": 19}, "doping_at_that_power_factor_per_cm3": {"300 K": 7e+20, "600 K": 6e+20, "900 K": 8e+20}, "seebeck_coefficient_at_that_power_factor_microvolt_per_K": {"300 K": -81, "600 K": -145, "900 K": -171}, "with_a_coefficient_of_at_least_100_microvolt_per_K": {"highest_power_factor_over_relaxation_time_1e10_W_per_m_K2_s": {"300 K": 5.3}, "doping_at_that_power_factor_per_cm3": {"300 K": 3e+20}, "seebeck_coefficient_at_that_power_factor_microvolt_per_K": {"300 K": -100}}, "gap_of_these_bands_eV": 4.66}, "structure": {"cell": {"a": 6.489, "b": 6.264, "c": 10.732, "beta": 103.35}, "sites": [["Rb", "2e", 0, 0.167, 0.25], ["Zn", "2f", 0.5, 0.5521, 0.25], ["H", "4g", 0.0667, 0.3421, 0.59], ["Se", "4g", 0.295, 0.3157, 0.9869], ["Br", "2f", 0.5, 0.9436, 0.25], ["O", "4g", 0.035, 0.2203, 0.9239], ["O", "4g", 0.2464, 0.4534, 0.1145], ["O", "4g", 0.3133, 0.4879, 0.3827]], "relaxed_in": "r²SCAN", "starting_structure": "a calculated one from the Materials Project"}, "ground_state": {"method": "r²SCAN", "program": "dft", "energy_above_hull_meV_per_atom": 0, "magnetic_order": "none"}, "notes_on_the_results": {"notes": ["The bands have a gap of 4.66 eV, against a gap of 4.69 eV without spin–orbit coupling.", "Within 0.3 eV of their bottom, the conduction bands have minima at Γ (one valley) and at Γ (one valley, 0.13 eV higher).", "The sums count the calculated bands' states within 1.2 eV of the band edges, with BoltzTraP2's limit on the Fermi function's argument (fd._FD_XMAX) set to 60. For the second set, our script finds the mean squared velocity at each energy in bins of 0.005 meV, on up to eight randomly shifted k-meshes.", "BoltzTraP2 interpolated the bands from 306 k-points that symmetry leaves distinct, and misses further points near the edges by about 1 meV. The crystal's lattice planes lie up to 10.4 Å apart, so each k-point near a band edge was put on a line of 12 across the zone, at right angles to those planes. As a check, the sums were repeated with lines of half as many, and with a Fourier series that is smoother from one line to the next, each time with other random shifts. That changes the given tables of Seebeck coefficients and conductivities by 3% or less, with a coefficient's size taken as at least 86 μV/K and at most 500.", "The highest power factor is sought among the dopings of 10¹⁷ to 10²¹ per cm³ that give the coefficient the carriers' own sign, and leave the Fermi level within 0.5 eV of the gap. At 300 K its coefficient is under 100 μV/K in size, so the carriers' own conduction of heat would leave a poor thermoelectric."]}, "run_times": {"this_property": ["r²SCAN+SOC single point with band energies, 2 runs (26 atoms, 24 k-points): 18 s (bands at 32 k-points) and 72 s (bands at 108 k-points) on 16 vCPUs (AMD EPYC).", "r²SCAN+SOC single point with band energies, 2 runs (26 atoms, 24 k-points, bands at 106 k-points): 2.0 to 2.2 min each on 16 vCPUs (Intel Xeon).", "BoltzTraP2, band interpolation and Boltzmann transport, 3 runs (26 atoms, 20 bands): from 19 s (156 irreducible k-points) to 21 s (306 irreducible k-points) on 4 vCPUs (AMD EPYC), summing to 60 s.", "BoltzTraP2, band interpolation and search for valleys (26 atoms, 20 bands, 100 irreducible k-points): 2 s on 4 vCPUs (AMD EPYC).", "Together these used 95 vCPU-minutes."]}}